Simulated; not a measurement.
{"formula": "La2Pt4ZnSi3", "space_group": "P-4m2", "property": "relaxed structure and formation energy", "method": {"name": "r²SCAN", "program": "our DFT code", "known_error": "On alloys and other crystals with few anions or none in our tests, it missed measured formation enthalpies by 0.05 eV per atom and volumes by 1.5% on average. Its competing phases and elements may have used one too. Put on one zero, their energies agreed within 0.13 meV per atom in nine of ten, but about one magnetic run in fifty ended in another state."}, "notes": ["A learned potential took the relaxation's first steps, and DFT finished it. No distortion of lower symmetry was looked for, except any that an order of spins or orbitals brings, so the crystal may be unstable against one.", "The values with spin–orbit coupling rest on a further run, with no atom moved. All the others leave it out. In our tests on six compounds, our DFT code and VASP differed by 0.01 eV per atom on average in the coupling's effect on the formation energy.", "The hull is built from a list of measured and predicted phases of these elements, in the same method. Most of those were relaxed by a learned potential and then loosely by DFT, which in a few left the potential's cell as it was.", "In our tests the cohesive energies of 22 transition metals missed by 0.4 eV per atom on average, and a compound carries its elements' errors in proportion.", "The states at the Fermi level are averaged over about 0.1 eV.", "A label such as Pt1 counts that element's sites, in the structure's order.", "The formation energy is relative to double hcp La, fcc Pt, hcp Zn and diamond Si.", "Our list of phases has no other structure of this formula, so none was compared."], "structure": {"cell": {"a": 4.304, "c": 9.98}, "sites": [["La", "2g", 0, 0.5, 0.2548], ["Pt", "1a", 0, 0, 0], ["Pt", "1b", 0.5, 0.5, 0], ["Pt", "2g", 0, 0.5, 0.6305], ["Zn", "1c", 0.5, 0.5, 0.5], ["Si", "1d", 0, 0, 0.5], ["Si", "2g", 0, 0.5, 0.8735]], "relaxed_in": "r²SCAN", "before_relaxation": {"source": "a calculated one from the Alexandria database", "space_group": "P-4m2", "cell": {"a": 4.332, "c": 9.995}, "sites": [["La", "2g", 0, 0.5, 0.2544], ["Pt", "1a", 0, 0, 0], ["Pt", "1b", 0.5, 0.5, 0], ["Pt", "2g", 0, 0.5, 0.6324], ["Zn", "1c", 0.5, 0.5, 0.5], ["Si", "1d", 0, 0, 0.5], ["Si", "2g", 0, 0.5, 0.8744]]}}, "values": {"formation_energy_eV_per_atom": -1.13, "energy_above_hull_meV_per_atom": 0, "cohesive_energy_eV_per_atom": 5.74, "band_gap_eV": 0.0, "states_at_fermi_level_per_eV_per_atom": 0.49, "unenhanced_sommerfeld_coefficient_mJ_per_K2_per_mol_of_atoms": 1.15, "density_g_per_cm3": 10.85, "volume_Å3_per_atom": 18.49, "magnetic_order": "none", "formation_energy_with_spin_orbit_eV_per_atom": -1.115, "band_gap_with_spin_orbit_eV": 0.0, "states_at_fermi_level_with_spin_orbit_per_eV_per_atom": 0.48, "dimensions_of_bonding": 3, "is_polar": false, "nearest_neighbours_Å": {"Pt–Si": 2.42, "Pt–Zn": 2.52, "La–Pt": 3.25}, "neighbours": {"La": "8 Pt (4 at 3.25 and 4 at 3.33 Å), 2 Zn at 3.26 Å and 6 Si (2 at 3.26 and 4 at 3.30 Å) [1 more Si at 3.81 Å]", "Pt1 and Pt2": "4 Si at 2.50 Å, 4 Pt at 3.04 Å and 4 La at 3.33 Å", "Pt3": "3 Si (1 at 2.42 and 2 at 2.52 Å), 2 Zn at 2.52 Å and 4 La at 3.25 Å", "Zn": "4 Pt at 2.52 Å, 4 Si at 3.04 Å and 4 La at 3.26 Å", "Si1": "4 Pt at 2.52 Å, 4 Zn at 3.04 Å and 4 La at 3.26 Å", "Si2": "5 Pt (1 at 2.42 and 4 at 2.50 Å) and 4 La at 3.30 Å [1 more La at 3.81 Å]"}, "shortest_distances_of_other_pairs_Å": {"Si–Si": 3.96}, "lowest_mixture_of_other_formulas": [{"formula": "LaPt2Si2", "space_group": "P4/nmm", "share_of_atoms": 0.5, "formation_energy_eV_per_atom": -1.189, "structure_is_from": "the Materials Project"}, {"formula": "LaPt2ZnSi", "space_group": "P4/nmm", "share_of_atoms": 0.5, "formation_energy_eV_per_atom": -1.052, "structure_is_by_analogy": true}], "energy_above_that_mixture_meV_per_atom": -10}, "notes_on_the_results": {"notes": ["The relaxed crystal is itself among the listed phases, one from Alexandria.", "No lower state came from starting with parallel or opposed spins."]}, "run_times": {"relaxation_and_ground_state": ["The learned potential PET-MAD, first guess at the structure, which DFT may not use (10 atoms): 19 s on 4 vCPUs (Intel Xeon).", "Our DFT code, r²SCAN single point, 9 runs (10 atoms): from 14 s (196 k-points, light settings) to 30 s (192 k-points, spin-polarised, light settings) on 4 vCPUs (AMD EPYC), summing to 3.4 min.", "Our DFT code, r²SCAN single point, 3 runs (20 atoms, spin-polarised, light settings): from 18 s (98 k-points) to 35 s (128 k-points) on 16 vCPUs (AMD EPYC), summing to 73 s.", "Our DFT code, r²SCAN relaxation (10 atoms, 196 k-points, 4 steps): 24 s on 4 vCPUs (AMD EPYC).", "Our DFT code, r²SCAN single point with band energies (10 atoms, 256 k-points, bands at 126 k-points): 16 s on 16 vCPUs (AMD EPYC).", "Our DFT code, r²SCAN single point with density of states (10 atoms, 147 k-points, 1,176-point k-mesh for the density of states): 34 s on 4 vCPUs (AMD EPYC).", "Our DFT code, r²SCAN+SOC single point with density of states (10 atoms, 147 k-points, 1,176-point k-mesh for the density of states): 41 s on 16 vCPUs (AMD EPYC).", "Together these used 53 vCPU-minutes."]}}